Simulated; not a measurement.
{"formula": "Na3LiHf2O6", "space_group": "C2/m", "property": "electric field gradients and quadrupole couplings", "method": {"name": "r²SCAN", "program": "dft", "known_error": "In our tests on 74 crystals, 83 quadrupole couplings of various elements lay typically 10% from the measured ones, and within 25% four times in five, though small ones can be far off."}, "notes": ["The gradients are for atoms at rest. Vzz is the tensor's principal value of largest size. A coupling is the size of eQVzz/h, for the isotope's tabulated quadrupole moment Q (Stone, IAEA, INDC(NDS)-0833, 2021). A site's number counts its element's sites in the structure's order.", "Spin–orbit coupling is left out, which can move the gradients at and beside Hf. In our tests it moved some heavy elements' by next to nothing, and Bi's in Bi₂Se₃ by over half.", "The remaining notes are on the crystal's structure and ground state.", "The gap in r²SCAN is typically 20 to 30% too narrow, by our tests."], "caution": "Some of these results are doubtful; see the notes after them.", "structure": {"cell": {"a": 5.485, "b": 9.483, "c": 5.713, "beta": 108.71}, "sites": [["Na", "2a", 0, 0, 0], ["Na", "4g", 0, 0.3431, 0], ["Li", "2d", 0, 0.5, 0.5], ["Hf", "4h", 0, 0.1675, 0.5], ["O", "4i", 0.2127, 0, 0.7097], ["O", "8j", 0.2491, 0.3211, 0.7096]], "relaxed_in": "r²SCAN", "starting_structure": "a calculated one from the Alexandria database"}, "values": {"sites": {"Na1": {"Vzz_1e21_V_per_m2": -1.27, "asymmetry": 0.04, "Vzz_axis": "at 18° to its shortest bond (to O)", "isotope": "23Na", "quadrupole_coupling_size_MHz": 3.19, "highest_NQR_line_MHz": 1.6}, "Na2": {"Vzz_1e21_V_per_m2": -0.92, "asymmetry": 0.37, "Vzz_axis": "at 42° to its shortest bond (to O)", "isotope": "23Na", "quadrupole_coupling_size_MHz": 2.31, "highest_NQR_line_MHz": 1.18}, "Li": {"Vzz_1e21_V_per_m2": 0.028, "asymmetry": 0.14, "isotope": "7Li", "quadrupole_coupling_size_MHz": 0.027, "highest_NQR_line_MHz": 0.014}, "Hf": {"Vzz_1e21_V_per_m2": 10.1, "asymmetry": 0.08, "isotope": "177Hf", "quadrupole_coupling_size_MHz": 827, "highest_NQR_line_MHz": 177}, "O1": {"Vzz_1e21_V_per_m2": -0.36, "asymmetry": 0.57, "isotope": "17O", "quadrupole_coupling_size_MHz": 0.222, "highest_NQR_line_MHz": 0.063}, "O2": {"Vzz_1e21_V_per_m2": 0.45, "asymmetry": 0.8, "isotope": "17O", "quadrupole_coupling_size_MHz": 0.276, "highest_NQR_line_MHz": 0.075}}}, "ground_state": {"method": "r²SCAN", "program": "dft", "energy_above_hull_meV_per_atom": 4, "magnetic_order": "none"}, "notes_on_the_results": {"notes": ["Where the asymmetry is near 1, Vzz's sign and axis say little."]}, "run_times": {"this_property": ["r²SCAN single point with electric field gradients (12 atoms, 256 k-points): 20 s on 4 vCPUs (Intel Xeon)."]}}